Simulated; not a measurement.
{"material": "Eu on ZnO(000-1)", "family": "contacts to zinc oxide and gallium oxide", "design": {"semiconductor": "ZnO", "face": "(000-1)", "contact": "Eu"}, "name": "Eu on ZnO(000-1)", "semiconductor": "ZnO", "semiconductor_face": "(000-1)", "contact": "Eu", "contact_structure": "bcc", "contact_space_group": "Im-3m", "spin": "collinear, started from parallel moments", "terminating_element": null, "segregated_element": null, "method": "Periodic cells of alternating semiconductor and contact, each with two interfaces and its own orientation of the contact, which takes the strain. The learned potential PET-MAD chose each cell's endings and arrangement. Our DFT code then relaxed all but the semiconductor's middle in r²SCAN (PAW, 480 eV). A barrier joins r²SCAN's Fermi level to the bulk's HSE06 band edges through the electrostatic potential in that middle, with spin–orbit coupling in the valence edge. It is the named face's, and the interface energy is the mean of that face's and the opposite one's. The interface energy is against the bulk semiconductor and the strained contact, whose strain energy is r²SCAN's, at the chemical potentials given, which are in the middle of any range that is left free, and against the pure element for any added atoms. What any stress in that crystal adds to their difference is taken out. The comparison with measurements doesn't test that strain energy. The interface energy with no reservoir has each cell at the potentials that favour it least, of those that the two crystals allow. A relaxation has settled once its forces are under 0.12 eV/Å and the next step promises under 0.03 eV, or once they are under 0.35 eV/Å and two steps have gained under 0.03 eV.", "check_against_measurements": {"summary": "This method failed its comparison with measurements on such contacts. Against published electron barriers of 28 contacts on ZnO and β-Ga₂O₃, it was 0.57 eV off (root mean square), and 0.28 eV too low on average. The difference between two contacts was 0.75 eV off, which is worse than the 0.25 eV of predicting none, as it makes barriers vary with the metal far more than measured ones do. Compounds and interface energies are unchecked. That comparison came before the search was made to favour stoichiometric faces, and a rerun of most of its cases was still worse than predicting none. The calculated gaps of ZnO and β-Ga₂O₃ are only 2.50 and 4.19 eV, against a measured 3.35 (as quoted in Allen's thesis, University of Canterbury, 2008) and 4.88 (as quoted by Mock et al., Physical Review B 96, 245205, 2017), so hole barriers are probably too low. So these values are this method's, and aren't known to be a real contact's.", "properties": {}}, "notes": ["on this polar face the barrier is rough, as the potential's slope in the semiconductor's middle is followed in a straight line to the face", "every interface is clean and at 0 K; the search lets the outer 3 to 4 Å of each crystal mix, which for a reactive metal can take up most or all of the contact, as that may be only 11 Å thick", "the search is short and can miss the lowest arrangement, and the barriers have no image lowering or band bending", "the k-mesh is shifted to leave out the zone's centre, so states at a band's very edge aren't sampled; a negative barrier means that the Fermi level lies in the band, and its size is rough", "VASP supplied the band edges' small steps from the k-mesh to the true extrema, and the spin–orbit shift", "the learned potential was given Sr in place of Eu", "in choosing the cells, any more or less O than a stoichiometric face has was priced at whichever end of the semiconductor's range of chemical potentials favours it least", "the search could add or remove outer atoms, so the element that meets the contact needn't be the one that usually ends this face"], "caution": "Some of these results are doubtful; see the notes after them.", "electron_barrier_eV": -0.34, "hole_barrier_eV": 2.84, "hse06_band_gap_eV": 2.5, "interface_energy_J_per_m2": -5.21, "interface_energy_with_no_reservoir_J_per_m2": -3.95, "values_are": "means over the cells", "cells_without_a_result": 1, "barrier_standard_error_eV": 0.27, "barrier_standard_error_is": "from the 0.27 eV by which such a contact's cells usually scatter", "chemical_potentials_against_the_elements_eV": {"Zn": -1.64, "O": -1.64, "Eu": 0.0}, "cells": [{"contact_face": "(211)", "contact_strains_percent": [3.0, -2.9], "area_angstrom2": 72.7, "formula": "Eu20O71Zn64", "electron_barrier_eV": -0.34, "hole_barrier_eV": 2.84, "interface_energy_J_per_m2": -5.21, "rough_electron_barrier_at_the_opposite_face_eV": -0.06, "depth_of_the_deepest_atom_whose_bonding_differs_from_the_bulks_angstrom": 5.3, "k_mesh": [4, 2, 1], "largest_force_eV_per_angstrom": 0.113, "relaxation_settled": true, "thickest_mixed_layer_angstrom": 5.2, "contact_atoms": 20, "contact_atoms_over_3.6_angstrom_from_the_semiconductors": 0, "structure_from_the_learned_potential": {"lattice_angstrom": [[6.478, 0.0, 0.0], [0.0, 11.219, 0.0], [-0.211, -3.167, 31.461]], "species": ["O", "O", "O", "O", "Eu", "Eu", "O", "Eu", "O", "O", "O", "Eu", "Eu", "O", "Eu", "Eu", "Zn", "O", "O", "O", "O", "O", "O", "Zn", "Zn", "Zn", "Zn", "Zn", "Zn", "Zn", "Zn", "Zn", "Zn", "Zn", "Zn", "Zn", "Zn", "Zn", "O", "O", "O", "O", "O", "O", "O", "O", "Zn", "Zn", "Zn", "Zn", "Zn", "Zn", "Zn", "Zn", "O", "O", "O", "O", "O", "O", "O", "O", "Zn", "Zn", "Zn", "Zn", "Zn", "Zn", "Zn", "Zn", "O", "O", "O", "O", "O", "O", "O", "O", "Zn", "Zn", "Zn", "Zn", "Zn", "Zn", "Zn", "Zn", "O", "O", "O", "O", "O", "O", "O", "O", "Zn", "Zn", "Zn", "Zn", "Zn", "Zn", "Zn", "Zn", "O", "O", "O", "O", "O", "O", "O", "O", "Zn", "Zn", "Zn", "Zn", "Zn", "Zn", "Zn", "Zn", "O", "O", "O", "O", "O", "O", "O", "O", "Zn", "Zn", "Eu", "Zn", "Eu", "O", "O", "O", "Zn", "Zn", "Zn", "Zn", "O", "Eu", "Eu", "Zn", "Eu", "Eu", "Eu", "O", "O", "O", "O", "Eu", "Eu", "Eu", "Eu", "Eu", "Eu"], "cartesian_positions_angstrom": [[5.118, 2.304, -14.943], [1.315, 7.119, -13.805], [1.79, 3.544, -13.613], [5.106, -0.173, -12.992], [4.02, 2.064, -12.695], [3.09, 10.101, -11.754], [1.962, 0.941, -11.907], [2.27, 6.942, -11.526], [0.927, 9.006, -11.239], [0.19, 5.617, -11.169], [5.699, 2.431, -11.118], [1.382, 3.341, -11.208], [-0.028, 0.107, -10.73], [4.016, 8.571, -10.206], [6.212, 7.59, -9.574], [5.127, 4.237, -9.688], [3.315, 9.045, -8.436], [1.58, 8.493, -7.694], [3.427, -0.299, -7.592], [0.036, 0.047, -8.15], [6.16, 5.647, -7.659], [5.084, 2.874, -7.556], [4.941, 8.37, -7.408], [2.469, 2.978, -8.389], [2.54, 5.31, -8.276], [4.829, 1.019, -7.825], [1.878, 0.782, -8.204], [0.015, 9.547, -7.359], [4.425, 6.473, -7.333], [0.4, 3.833, -7.382], [-0.032, 5.659, -5.534], [1.745, 8.303, -5.722], [0.03, 0.096, -5.258], [1.74, 2.763, -5.707], [3.06, 5.52, -5.632], [4.835, 8.42, -5.376], [3.252, -0.089, -5.603], [4.845, 2.879, -5.553], [4.792, 6.521, -4.925], [6.539, 9.38, -5.066], [4.836, 0.954, -4.994], [6.514, 3.756, -4.952], [1.561, 6.554, -4.906], [3.207, 9.322, -4.902], [1.698, 0.939, -4.949], [3.244, 3.729, -4.884], [4.858, 6.545, -2.929], [6.478, 9.35, -2.929], [4.858, 0.935, -2.929], [6.478, 3.74, -2.929], [1.619, 6.545, -2.929], [3.239, 9.35, -2.929], [1.619, 0.935, -2.929], [3.239, 3.74, -2.929], [0.0, 5.61, -2.296], [1.619, 8.415, -2.296], [0.0, 0.0, -2.296], [1.619, 2.805, -2.296], [3.239, 5.61, -2.296], [4.858, 8.415, -2.296], [3.239, 0.0, -2.296], [4.858, 2.805, -2.296], [0.0, 5.61, -0.316], [1.619, 8.415, -0.316], [0.0, 0.0, -0.316], [1.619, 2.805, -0.316], [3.239, 5.61, -0.316], [4.858, 8.415, -0.316], [3.239, 0.0, -0.316], [4.858, 2.805, -0.316], [4.858, 6.545, 0.316], [6.478, 9.35, 0.316], [4.858, 0.935, 0.316], [6.478, 3.74, 0.316], [1.619, 6.545, 0.316], [3.239, 9.35, 0.316], [1.619, 0.935, 0.316], [3.239, 3.74, 0.316], [4.858, 6.545, 2.296], [6.478, 9.35, 2.296], [4.858, 0.935, 2.296], [6.478, 3.74, 2.296], [1.619, 6.545, 2.296], [3.239, 9.35, 2.296], [1.619, 0.935, 2.296], [3.239, 3.74, 2.296], [0.0, 5.61, 2.929], [1.619, 8.415, 2.929], [0.0, 0.0, 2.929], [1.619, 2.805, 2.929], [3.239, 5.61, 2.929], [4.858, 8.415, 2.929], [3.239, 0.0, 2.929], [4.858, 2.805, 2.929], [-0.02, 5.618, 4.887], [1.636, 8.418, 4.902], [-0.007, 0.032, 4.913], [1.629, 2.778, 4.895], [3.231, 5.597, 4.895], [4.836, 8.407, 4.912], [3.259, -0.008, 4.932], [4.853, 2.781, 4.91], [4.841, 6.523, 5.559], [6.476, 9.351, 5.439], [4.857, 0.944, 5.593], [6.488, 3.744, 5.501], [1.611, 6.528, 5.524], [3.234, 9.346, 5.572], [1.636, 0.933, 5.559], [3.233, 3.737, 5.539], [6.474, 9.448, 7.383], [0.031, 3.765, 7.43], [1.552, 6.549, 7.464], [3.23, 3.69, 7.488], [4.817, 6.572, 7.522], [4.931, 0.972, 7.626], [1.596, 0.868, 7.547], [3.228, 9.273, 7.576], [3.265, -0.012, 8.199], [0.016, -0.017, 8.152], [4.91, 8.422, 8.092], [4.885, 2.882, 8.155], [1.561, 8.386, 8.132], [3.195, 5.576, 8.238], [1.605, 2.799, 8.163], [6.457, 5.622, 8.301], [3.223, -0.222, 10.087], [2.562, 5.888, 10.036], [6.438, 7.973, 9.962], [1.554, 2.627, 10.073], [5.115, 4.397, 10.024], [4.516, 6.644, 10.851], [2.645, 4.04, 10.932], [1.825, 7.048, 11.419], [3.524, 8.272, 11.309], [6.117, 1.959, 11.718], [0.998, 11.198, 11.38], [5.136, 10.635, 11.747], [5.156, 3.467, 12.459], [3.511, 5.526, 12.736], [3.017, 2.236, 12.719], [2.951, 10.304, 12.601], [-0.307, 11.559, 14.676], [-0.099, 3.893, 14.511], [1.019, 7.714, 13.702], [1.852, 5.508, 14.454], [1.804, 9.169, 15.565], [1.505, 2.14, 14.72], [4.752, 2.211, 15.61], [2.915, 0.405, 15.793], [2.825, 3.904, 16.057], [3.932, 8.22, 15.888], [-0.255, 2.022, 17.762], [-0.458, 5.665, 18.181], [0.463, 9.397, 17.504]]}, "structure_relaxed_in_r2scan": {"lattice_angstrom": [[6.478, 0.0, 0.0], [0.0, 11.219, 0.0], [0.169, -3.969, 30.533]], "species": ["O", "O", "O", "O", "Eu", "Eu", "O", "Eu", "O", "O", "O", "Eu", "Eu", "O", "Eu", "Eu", "Zn", "O", "O", "O", "O", "O", "O", "Zn", "Zn", "Zn", "Zn", "Zn", "Zn", "Zn", "Zn", "Zn", "Zn", "Zn", "Zn", "Zn", "Zn", "Zn", "O", "O", "O", "O", "O", "O", "O", "O", "Zn", "Zn", "Zn", "Zn", "Zn", "Zn", "Zn", "Zn", "O", "O", "O", "O", "O", "O", "O", "O", "Zn", "Zn", "Zn", "Zn", "Zn", "Zn", "Zn", "Zn", "O", "O", "O", "O", "O", "O", "O", "O", "Zn", "Zn", "Zn", "Zn", "Zn", "Zn", "Zn", "Zn", "O", "O", "O", "O", "O", "O", "O", "O", "Zn", "Zn", "Zn", "Zn", "Zn", "Zn", "Zn", "Zn", "O", "O", "O", "O", "O", "O", "O", "O", "Zn", "Zn", "Zn", "Zn", "Zn", "Zn", "Zn", "Zn", "O", "O", "O", "O", "O", "O", "O", "O", "Zn", "Zn", "Eu", "Zn", "Eu", "O", "O", "O", "Zn", "Zn", "Zn", "Zn", "O", "Eu", "Eu", "Zn", "Eu", "Eu", "Eu", "O", "O", "O", "O", "Eu", "Eu", "Eu", "Eu", "Eu", "Eu"], "cartesian_positions_angstrom": [[4.634, 2.554, -14.22], [1.187, 7.576, -13.662], [1.081, 4.289, -13.762], [5.482, 0.149, -12.519], [4.146, 2.072, -11.994], [3.832, 10.226, -11.114], [2.26, 0.568, -12.785], [2.32, 7.336, -11.395], [1.399, 9.407, -11.187], [0.335, 5.975, -10.882], [6.301, 2.738, -11.305], [1.582, 4.151, -11.359], [0.608, 0.465, -10.675], [3.903, 8.229, -9.963], [6.22, 7.769, -9.302], [5.346, 4.267, -9.395], [3.18, 9.053, -8.203], [1.329, 8.668, -7.704], [3.345, -0.275, -7.453], [-1.001, -0.557, -9.371], [6.008, 5.813, -7.776], [5.294, 2.636, -7.596], [4.842, 8.392, -7.362], [2.648, 2.388, -9.161], [2.392, 4.673, -7.937], [4.552, 0.974, -8.435], [1.593, 0.514, -7.61], [-0.242, 10.054, -7.58], [4.171, 6.464, -7.474], [0.746, 2.706, -7.816], [-0.049, 5.599, -5.778], [1.541, 8.411, -5.707], [0.086, 0.061, -5.542], [1.722, 2.872, -5.58], [3.098, 5.57, -5.473], [4.84, 8.423, -5.386], [3.35, -0.055, -5.46], [4.95, 2.811, -5.63], [4.799, 6.492, -4.94], [6.474, 9.359, -4.867], [4.93, 0.955, -4.899], [6.528, 3.794, -4.928], [1.505, 6.564, -4.955], [3.155, 9.294, -4.898], [1.728, 0.98, -4.888], [3.35, 3.724, -4.888], [4.858, 6.545, -2.929], [6.478, 9.35, -2.929], [4.858, 0.935, -2.929], [6.478, 3.74, -2.929], [1.619, 6.545, -2.929], [3.239, 9.35, -2.929], [1.619, 0.935, -2.929], [3.239, 3.74, -2.929], [0.0, 5.61, -2.296], [1.619, 8.415, -2.296], [0.0, 0.0, -2.296], [1.619, 2.805, -2.296], [3.239, 5.61, -2.296], [4.858, 8.415, -2.296], [3.239, 0.0, -2.296], [4.858, 2.805, -2.296], [0.0, 5.61, -0.316], [1.619, 8.415, -0.316], [0.0, 0.0, -0.316], [1.619, 2.805, -0.316], [3.239, 5.61, -0.316], [4.858, 8.415, -0.316], [3.239, 0.0, -0.316], [4.858, 2.805, -0.316], [4.858, 6.545, 0.316], [6.478, 9.35, 0.316], [4.858, 0.935, 0.316], [6.478, 3.74, 0.316], [1.619, 6.545, 0.316], [3.239, 9.35, 0.316], [1.619, 0.935, 0.316], [3.239, 3.74, 0.316], [4.858, 6.545, 2.296], [6.478, 9.35, 2.296], [4.858, 0.935, 2.296], [6.478, 3.74, 2.296], [1.619, 6.545, 2.296], [3.239, 9.35, 2.296], [1.619, 0.935, 2.296], [3.239, 3.74, 2.296], [0.0, 5.61, 2.929], [1.619, 8.415, 2.929], [0.0, 0.0, 2.929], [1.619, 2.805, 2.929], [3.239, 5.61, 2.929], [4.858, 8.415, 2.929], [3.239, 0.0, 2.929], [4.858, 2.805, 2.929], [-0.047, 5.622, 4.879], [1.611, 8.455, 4.906], [-0.005, 0.038, 4.904], [1.638, 2.786, 4.897], [3.21, 5.61, 4.89], [4.83, 8.424, 4.922], [3.256, -0.023, 4.929], [4.863, 2.81, 4.898], [4.824, 6.534, 5.554], [6.456, 9.379, 5.507], [4.855, 0.96, 5.561], [6.498, 3.755, 5.505], [1.581, 6.551, 5.485], [3.222, 9.338, 5.6], [1.635, 0.929, 5.549], [3.243, 3.747, 5.52], [6.427, 9.476, 7.466], [0.08, 3.764, 7.444], [1.508, 6.562, 7.412], [3.265, 3.705, 7.486], [4.747, 6.533, 7.518], [4.863, 1.042, 7.556], [1.674, 0.887, 7.533], [3.209, 9.266, 7.64], [3.306, -0.035, 8.157], [0.001, 0.088, 8.167], [4.904, 8.384, 8.132], [4.922, 2.931, 8.163], [1.502, 8.384, 8.149], [3.098, 5.59, 8.125], [1.655, 2.802, 8.127], [6.405, 5.624, 8.307], [3.621, -0.063, 10.14], [2.55, 5.598, 9.97], [6.45, 7.625, 9.885], [1.794, 2.343, 10.08], [5.34, 4.19, 10.206], [4.371, 6.482, 10.712], [2.967, 3.764, 10.84], [1.374, 6.314, 11.338], [3.728, 8.285, 11.238], [6.334, 0.678, 10.144], [1.504, 10.353, 11.38], [5.537, 10.128, 11.691], [5.098, 3.907, 12.665], [3.442, 5.505, 12.662], [3.726, 2.004, 12.477], [3.395, 10.046, 12.821], [0.462, 11.51, 14.263], [0.266, 3.776, 14.199], [0.978, 7.686, 13.337], [2.168, 5.811, 14.748], [1.886, 9.233, 14.915], [2.059, 2.154, 14.131], [5.231, 1.926, 15.045], [3.391, 0.207, 15.588], [3.277, 3.692, 15.575], [3.662, 7.744, 15.69], [-0.288, 2.05, 17.302], [0.881, 5.89, 17.114], [0.579, 9.274, 16.839]]}}], "notes_on_the_results": {"notes": ["in cell 1 one or more of the contact's atoms have at least four O neighbours, as in their oxide, which the mixed layer's thickness can miss; the barrier is that of this reacted interface", "in cell 1 the two interfaces together hold much more O than the semiconductor's formula gives, as the search could add and remove atoms; a real contact with less O to draw on could have another barrier", "in cell 1 none of the contact's atoms is clear of the semiconductor's, so the Fermi level is the reacted layer's, which needn't be a metal", "a thin film of so reactive a metal may not keep the strain whose energy is taken out of the interface energy, and that strain energy is worth about 0.01 J/m², or under 1% of the interface energy", "at electron barriers under 0.37 eV the Fermi level is inside r²SCAN's own conduction band, whose electrons may hold the barrier up", "in its cell the two crystals have mixed, so the interface isn't abrupt: the barrier there is that of the mixed layer found, and not of the contact's own crystal and face, and the interface energy includes the heat of that reaction, as far as this thin cell and short search let it go", "the search could add or remove atoms at the chemical potentials given, as if from a reservoir, and the interface energy includes what that gained; had the two crystals been their only source, with pure elements left over, the same cells would give −3.95 J/m², or less if those elements reacted in turn", "in cell 1 the thin contact has sheared, changed its structure or lost its order, as most atoms in its middle have left its crystal's sites, and the interface energy includes what that gained", "the learned potential has this contact's own cell up to 8% from r²SCAN's, so its choice of cells is less sure", "the learned potential has no spin; in r²SCAN the moments were started parallel, and some may have turned over; no other start was tried, though another order may lie lower, and the real crystal may be antiferromagnetic or nonmagnetic"]}, "run_times": ["structure search with the learned potential PET-MAD, 2 runs (155 to 163 atoms): 677 to 697 s each on 16 vCPUs (AMD EPYC).", "r²SCAN single point in our DFT code, with no result: 38,690 s on 16 vCPUs (Intel Xeon).", "r²SCAN relaxation in our DFT code (155 atoms): 2,399 s on 16 vCPUs (Intel Xeon).", "r²SCAN single point in our DFT code (155 atoms): 491 s on 16 vCPUs (Intel Xeon).", "r²SCAN relaxation of the bulk contact, strained and unstrained, in our DFT code (1 atoms): 78 s on 4 vCPUs (Intel Xeon)."]}